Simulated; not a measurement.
{"series": "Ions by the loss of F from SiF2(OH)ₙ, in the gas", "what_changes": "the number of OH ligands, n", "about": "These values are gathered from the members' own records, and the series may have further members that aren't given here. A pair of members is compared in the methods that have both. The methods disagree on it if two put it in opposite orders, each by more than any stated margin, and it's otherwise too close to tell if one is within that margin. Signs are counted likewise. A percentage is null where the mean size is within the margin. Agreement between methods doesn't show that they're right.", "quantities": [{"quantity": "the threshold at 0 K of dissociative attachment, with the electron on what is lost, in eV", "methods_and_checks": ["A threshold is the least energy that an electron has to bring for the parts at rest, with no barrier or resonance calculated, and a negative one means that the step gives out energy. Single points in PySCF, in a triple-zeta basis with diffuse functions (quadruple zeta for CCSD(T)), on ωB97X-D3(BJ) structures, with a shared spin–orbit shift and, unless the value is vertical, zero-point energy. A member may never have been made. Each ion has the lowest form that any start reached. Other isomers weren't searched for, and may lie lower. Thresholds of attachment aren't checked against measurements."], "members": [{"member": "e⁻ + SiF2 → SiF + F⁻", "ωB97M-V": 3.33, "PBE0-D3(BJ)": 3.17, "r²SCAN-D4": 3.23, "B2GP-PLYP-D3(BJ)": 3.19, "CCSD(T)": 3.28}, {"member": "e⁻ + SiF2(OH) → SiF(OH) + F⁻", "ωB97M-V": 0.97, "PBE0-D3(BJ)": 1.3, "r²SCAN-D4": 1.51, "B2GP-PLYP-D3(BJ)": 1.17, "CCSD(T)": 1.17}, {"member": "e⁻ + SiF2(OH)2 → SiF(OH)2 + F⁻", "ωB97M-V": 3.73, "PBE0-D3(BJ)": 3.55, "r²SCAN-D4": 3.57, "B2GP-PLYP-D3(BJ)": 3.63, "CCSD(T)": 3.76}], "agreement": {"margin": 0.05, "all methods": {"on_each_member's_sign": {"agree": 3, "disagree": 0}, "on_each_pair's_order": {"agree": 3, "disagree": 0}}, "PBE0-D3(BJ) against ωB97M-V": {"on_each_member's_sign": {"agree": 3, "disagree": 0}, "on_each_pair's_order": {"agree": 3, "disagree": 0}, "mean_difference": -0.00333, "mean_absolute_difference_as_percent_of_the_mean_size": 8.3, "mean_absolute_difference_in_changes_between_members_as_percent_of_their_mean_size": 18.5}, "r²SCAN-D4 against ωB97M-V": {"on_each_member's_sign": {"agree": 3, "disagree": 0}, "on_each_pair's_order": {"agree": 3, "disagree": 0}, "mean_difference": 0.0933, "mean_absolute_difference_as_percent_of_the_mean_size": 10.0, "mean_absolute_difference_in_changes_between_members_as_percent_of_their_mean_size": 25.4}, "B2GP-PLYP-D3(BJ) against ωB97M-V": {"on_each_member's_sign": {"agree": 3, "disagree": 0}, "on_each_pair's_order": {"agree": 3, "disagree": 0}, "mean_difference": -0.0133, "mean_absolute_difference_as_percent_of_the_mean_size": 5.5, "mean_absolute_difference_in_changes_between_members_as_percent_of_their_mean_size": 12.3}, "CCSD(T) against ωB97M-V": {"on_each_member's_sign": {"agree": 3, "disagree": 0}, "on_each_pair's_order": {"agree": 3, "disagree": 0}, "mean_difference": 0.06, "mean_absolute_difference_as_percent_of_the_mean_size": 3.5, "mean_absolute_difference_in_changes_between_members_as_percent_of_their_mean_size": 9.1}}}, {"quantity": "the threshold at 0 K of dissociative ionisation, in eV", "methods_and_checks": ["A threshold is the least energy that an electron has to bring for the parts at rest, with no barrier or resonance calculated, and a negative one means that the step gives out energy. Single points in PySCF, in a triple-zeta basis with diffuse functions (quadruple zeta for CCSD(T)), on ωB97X-D3(BJ) structures, with a shared spin–orbit shift and, unless the value is vertical, zero-point energy. A member may never have been made. Each ion has the lowest form that any start reached. Other isomers weren't searched for, and may lie lower. The check that follows covers only the members that are marked as within it. On 16 measured thresholds of dissociative ionisation (of halomethanes, three hydrides and three carbonyls), ωB97M-V is off by a mean of 0.25 eV (2.1%), which passes the limit of 3% that was set beforehand, as do its trends."], "members": [{"member": "e⁻ + SiF2 → SiF⁺ + F + 2 e⁻", "ωB97M-V": 13.83, "PBE0-D3(BJ)": 13.92, "r²SCAN-D4": 14.08, "B2GP-PLYP-D3(BJ)": 13.88, "CCSD(T)": 13.98}, {"member": "e⁻ + SiF2(OH) → SiF(OH)⁺ + F + 2 e⁻", "ωB97M-V": 14.22, "PBE0-D3(BJ)": 14.26, "r²SCAN-D4": 14.36, "B2GP-PLYP-D3(BJ)": 14.29, "CCSD(T)": 14.42}, {"member": "e⁻ + SiF2(OH)2 → SiF(OH)2⁺ + F + 2 e⁻", "ωB97M-V": 14.38, "PBE0-D3(BJ)": 14.31, "r²SCAN-D4": 14.42, "B2GP-PLYP-D3(BJ)": 14.38, "CCSD(T)": 14.52}], "agreement": {"margin": 0.05, "all methods": {"on_each_member's_sign": {"agree": 3, "disagree": 0}, "on_each_pair's_order": {"agree": 2, "disagree": 0, "too_close_to_tell": 1}}, "PBE0-D3(BJ) against ωB97M-V": {"on_each_member's_sign": {"agree": 3, "disagree": 0}, "on_each_pair's_order": {"agree": 2, "disagree": 0, "too_close_to_tell": 1}, "mean_difference": 0.02, "mean_absolute_difference_as_percent_of_the_mean_size": 0.5, "mean_absolute_difference_in_changes_between_members_as_percent_of_their_mean_size": 29.1}, "r²SCAN-D4 against ωB97M-V": {"on_each_member's_sign": {"agree": 3, "disagree": 0}, "on_each_pair's_order": {"agree": 3, "disagree": 0}, "mean_difference": 0.143, "mean_absolute_difference_as_percent_of_the_mean_size": 1.0, "mean_absolute_difference_in_changes_between_members_as_percent_of_their_mean_size": 38.2}, "B2GP-PLYP-D3(BJ) against ωB97M-V": {"on_each_member's_sign": {"agree": 3, "disagree": 0}, "on_each_pair's_order": {"agree": 3, "disagree": 0}, "mean_difference": 0.04, "mean_absolute_difference_as_percent_of_the_mean_size": 0.3, "mean_absolute_difference_in_changes_between_members_as_percent_of_their_mean_size": 12.7}, "CCSD(T) against ωB97M-V": {"on_each_member's_sign": {"agree": 3, "disagree": 0}, "on_each_pair's_order": {"agree": 3, "disagree": 0}, "mean_difference": 0.163, "mean_absolute_difference_as_percent_of_the_mean_size": 1.2, "mean_absolute_difference_in_changes_between_members_as_percent_of_their_mean_size": 10.9}}}, {"quantity": "the threshold at 0 K of dissociative attachment, with the electron on what remains, in eV", "methods_and_checks": ["A threshold is the least energy that an electron has to bring for the parts at rest, with no barrier or resonance calculated, and a negative one means that the step gives out energy. Single points in PySCF, in a triple-zeta basis with diffuse functions (quadruple zeta for CCSD(T)), on ωB97X-D3(BJ) structures, with a shared spin–orbit shift and, unless the value is vertical, zero-point energy. A member may never have been made. Each ion has the lowest form that any start reached. Other isomers weren't searched for, and may lie lower. Thresholds of attachment aren't checked against measurements."], "members": [{"member": "e⁻ + SiF2 → SiF⁻ + F", "ωB97M-V": 5.92, "PBE0-D3(BJ)": 5.44, "r²SCAN-D4": 5.49, "B2GP-PLYP-D3(BJ)": 5.78, "CCSD(T)": 5.79}, {"member": "e⁻ + SiF2(OH) → SiF(OH)⁻ + F", "ωB97M-V": 4.46, "PBE0-D3(BJ)": 4.44, "r²SCAN-D4": 4.66, "B2GP-PLYP-D3(BJ)": 4.62, "CCSD(T)": 4.6}, {"member": "e⁻ + SiF2(OH)2 → SiF(OH)2⁻ + F", "ωB97M-V": 5.28, "PBE0-D3(BJ)": 5.25, "r²SCAN-D4": 5.45, "B2GP-PLYP-D3(BJ)": 5.42, "CCSD(T)": 5.45}], "agreement": {"margin": 0.05, "all methods": {"on_each_member's_sign": {"agree": 3, "disagree": 0}, "on_each_pair's_order": {"agree": 2, "disagree": 0, "too_close_to_tell": 1}}, "PBE0-D3(BJ) against ωB97M-V": {"on_each_member's_sign": {"agree": 3, "disagree": 0}, "on_each_pair's_order": {"agree": 3, "disagree": 0}, "mean_difference": -0.177, "mean_absolute_difference_as_percent_of_the_mean_size": 3.4, "mean_absolute_difference_in_changes_between_members_as_percent_of_their_mean_size": 31.5}, "r²SCAN-D4 against ωB97M-V": {"on_each_member's_sign": {"agree": 3, "disagree": 0}, "on_each_pair's_order": {"agree": 2, "disagree": 0, "too_close_to_tell": 1}, "mean_difference": -0.02, "mean_absolute_difference_as_percent_of_the_mean_size": 5.1, "mean_absolute_difference_in_changes_between_members_as_percent_of_their_mean_size": 43.2}, "B2GP-PLYP-D3(BJ) against ωB97M-V": {"on_each_member's_sign": {"agree": 3, "disagree": 0}, "on_each_pair's_order": {"agree": 3, "disagree": 0}, "mean_difference": 0.0533, "mean_absolute_difference_as_percent_of_the_mean_size": 2.8, "mean_absolute_difference_in_changes_between_members_as_percent_of_their_mean_size": 20.5}, "CCSD(T) against ωB97M-V": {"on_each_member's_sign": {"agree": 3, "disagree": 0}, "on_each_pair's_order": {"agree": 3, "disagree": 0}, "mean_difference": 0.06, "mean_absolute_difference_as_percent_of_the_mean_size": 2.8, "mean_absolute_difference_in_changes_between_members_as_percent_of_their_mean_size": 20.5}}}]}